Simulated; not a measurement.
{"formula": "Na4P2O7", "space_group": "P2_12_12_1", "property": "orbital make-up of the electronic states", "method": {"name": "r²SCAN, with Löwdin's projections of the states", "program": "our DFT code", "known_error": "In our tests on 61 crystals, our DFT code and VASP agreed within 0.05 eV on a centre and 1 point on a share nine times in ten, but another choice of orbitals often changes a share by 10 to 60% of itself, and typically moves a centre by 0.1 eV, or by 0.3 for an early metal's d and 0.7 for a metal's p."}, "notes": ["Our DFT code projects the states on free atoms' orbitals, made orthogonal by Löwdin's method, and our own script averages over energy, so counts and shares are approximate.", "A shell's centre is the mean energy of the middle 80% of its filled states, over all its element's atoms, and its marks are the means around their 10% and 90% points. Its count includes its share of the bonds, so a formally empty shell has one too.", "What a shell has below the lowest energy that is counted, as in the 2s bands of N, O and F, is left out, so its count can be short.", "Energies are from the valence-band top, and states are counted down to −12 eV. A shell may have gaps between its marks, so its centre is a mean and needn't be a level. Weight in a distant band can pull a mark far out, and the centre too.", "The shares of the highest filled and the lowest empty state are means over any states that are degenerate with them. Those within 0.3 eV can differ, since a flatter band nearby can outweigh that state.", "The remaining notes are on the crystal's structure and ground state.", "The gap in r²SCAN is typically 20 to 30% too narrow, by our tests."], "caution": "Some of these results are doubtful; see the notes after them.", "structure": {"cell": {"a": 5.37, "b": 9.304, "c": 13.445}, "sites": [["Na", "4a", 0.2094, 0.1677, 0.0819], ["Na", "4a", 0.2333, 0.5092, 0.9857], ["Na", "4a", 0.2451, 0.8804, 0.9039], ["Na", "4a", 0.2475, 0.5278, 0.7325], ["P", "4a", 0.2253, 0.8148, 0.1382], ["P", "4a", 0.2403, 0.1929, 0.8567], ["O", "4a", 0.0156, 0.1549, 0.9205], ["O", "4a", 0.0323, 0.8954, 0.3849], ["O", "4a", 0.0561, 0.3209, 0.351], ["O", "4a", 0.1545, 0.1376, 0.7463], ["O", "4a", 0.1717, 0.0717, 0.5683], ["O", "4a", 0.1758, 0.3352, 0.6169], ["O", "4a", 0.2044, 0.6476, 0.3515]], "relaxed_in": "r²SCAN", "starting_structure": "a measured one from the Crystallography Open Database"}, "values": {"filled_shells": {"P 3p": {"electrons_per_atom": 1.1, "centre_eV": -4.63, "lower_mark_eV": -8.0, "upper_mark_eV": -2.4}, "O 2p": {"electrons_per_atom": 5.1, "centre_eV": -2.33, "lower_mark_eV": -5.6, "upper_mark_eV": -0.3}}, "shares_within_0.3_eV_of_the_valence_band_top_percent": {"O 2p": 99, "the rest": 1}, "shares_within_0.3_eV_of_the_conduction_band_bottom_percent": {"O 2p": 2, "the rest": 98}, "shares_of_the_highest_filled_state_percent": {"O 2p": 99, "the rest": 1}, "shares_of_the_lowest_empty_state_percent": {"the rest": 99}}, "ground_state": {"method": "r²SCAN", "program": "our DFT code", "energy_above_hull_meV_per_atom": 0, "magnetic_order": "none"}, "notes_on_the_results": {"notes": ["The rest of the states lies in shells that aren't named, such as most elements' outer s, or in no orbital, as between the atoms. At the conduction-band bottom it is so large that the named shells are a poor description. Most metals' empty p shells aren't projected on, so their neighbours' counts and shares take in part of that weight."]}, "run_times": {"this_property": ["Our DFT code, r²SCAN single point with density of states (52 atoms, 45 k-points, 330-point k-mesh for the density of states): 3.6 min on 16 vCPUs (AMD EPYC)."]}}